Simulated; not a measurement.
{"step": "CF3CO* → CCF3* + O*", "face": "Ir(100)", "about": "Part of a network of reactions for the thermal atomic layer deposition of Ir on itself. The slab was cut from the crystal at rev-vdW-DF2's lattice (a = 3.859 Å), and is 7.7 Å thick, with its lowest 60% of atoms held. In rev-vdW-DF2 its surface energy is 22% above that of the lowest face that was tried, (111). In rev-vdW-DF2's tests of this slab with Cl, CO and an adatom, a finer k-mesh than the energies' moved an energy of adsorption by up to 0.009 eV (0.5%), a wider cell (where the site was the same) by 0.02 eV (0.9%), and more held layers by 0.06 eV (3.3%), where the percentages are of those energies' mean size. This face is as it was cut. A real clean Ir(100) takes on a denser, nearly hexagonal top layer, which many adsorbates undo, and which wasn't calculated.", "method": "Plane-wave PAW DFT in our DFT code. rev-vdW-DF2 made the structures and vibrations, from starts that learned potentials proposed, and r²SCAN+rVV10, optB88-vdW and RPBE are single points on those structures. optB88-vdW is close kin to rev-vdW-DF2, so their agreement shows little, and RPBE has no dispersion, so it binds large fragments too weakly. A star marks what is adsorbed. Each fragment is alone in its cell on a clean face, where a film that grows is crowded and rough. Energies are electronic, with no zero-point energy unless they say so. The slab is Ir80, with its lowest 48 atoms held, in a cell of 1.19 nm² by 25 Å, with a dipole correction. Its k-mesh is 2×2 shifted for structures and 3×3 shifted for energies, which are extrapolated from a Gaussian smearing of 0.2 eV. Each energy had a search for lower electronic states. rev-vdW-DF2's also tested for a magnet, and the other methods have spin only where it found one. Wavenumbers are with the slab held still, so by the reduced mass the stretch of a bond to one of its atoms is too low, by up to about half where that atom is much the lighter. Reactants and products are each at their lowest found, and apart, from runs that aren't among those timed here. Atoms count as bonded within 1.22 times the sum of their covalent radii plus 0.1 Å, and hollows of different stacking aren't told apart.", "search": "The learned potential PET-MAD began 18 scans and 40 guesses with the bonds half made, and refined the lowest, which it also tried at 24 other places. Another learned potential climbed from 32 copies of the lowest tops. DFT tried 1 of the lowest paths, and a lower one may exist. Moves between sites and conformers are taken to be faster than the step. One calculator jumped between all these structures, which is the likely cause of any warning on its trajectory's energy.", "known_errors": ["Against 15 barriers of small molecules on Ru, Rh, Ir and NiAl, derived from measurements (three are those of functionals that match molecular beams, one of them RPBE), the mean absolute error was 0.41 eV (46% of the mean size) in rev-vdW-DF2, 0.50 (55%) in r²SCAN+rVV10, 0.35 (39%) in optB88-vdW and 0.16 (18%) in RPBE. On average rev-vdW-DF2 put the 7 from the gas 0.56 eV (77%) too low, the 5 splittings on the surface 0.29 eV (31%) too low and the 3 recombinations 0.28 eV (22%) too high. In rev-vdW-DF2, 29 differences between them of over 0.2 eV (0.87 on average) were 58% off, and 86% had the right sign. So rev-vdW-DF2 missed our pass mark (0.2 eV and 25%, with differences under 50% off and 85% right in sign). RPBE met it. Trends between faces are barely tested. No measured case had a halogen, a precursor or a large ligand, or was on Mo or a silicide.", "A random 162 steps were searched again on PET-MAD alone, about three times as hard and from another seed. In rev-vdW-DF2 its top was over 0.1 eV lower (about 14% of a typical barrier) in 24, and that much higher in 11. Only 10 of the lower ones were converged saddles that lead to the products, and those were at most 0.5 eV lower.", "As a test of the program alone, VASP made r²SCAN+rVV10 single points on the same structures for 1099 steps of smaller fragments without spin. Its barriers differed from our DFT code's by a mean 0.004 eV (0.6% of their mean size), and by at most 0.03."], "outcome": "The top is a saddle that was converged on DFT's forces, with a negative curvature along its mode. DFT relaxations from its two sides gave the structures before and after it. Those could stop at 0.05 eV/Å, so either may be a shelf and no true minimum.", "top_above_the_reactants_eV": {"rev-vdW-DF2": 0.63, "r²SCAN+rVV10": 0.69, "optB88-vdW": 0.6, "RPBE": 0.62, "range": "0.09 eV, 14% of their mean size (0.09 eV without RPBE)"}, "reaction_energy_eV": {"rev-vdW-DF2": -0.25, "r²SCAN+rVV10": -0.3, "optB88-vdW": -0.22, "RPBE": -0.25, "range": "0.08 eV, 31% of their mean size (0.08 eV without RPBE)", "signs": "agree"}, "rates": {"about": "By transition-state theory, at kT/h over the highest in free energy of the top and the two sides, with no tunnelling, diffusion or count of equivalent paths. Where two fragments meet, a constant is per site, and is to be multiplied by both coverages. The adsorbate's atoms vibrate harmonically on a rigid slab, with imaginary modes and those under 50 cm⁻¹ raised to that, which understates the entropy of what is loosely bound.", "°C": [200, 300, 400], "forward": {"rev-vdW-DF2_zero_point_change_to_the_top_eV": -0.05, "rev-vdW-DF2_prefactor_over_the_top_at_300_°C_per_s": "8.6e+12", "log10_rate_constant_per_s": {"rev-vdW-DF2": [6.6, 7.8, 8.6], "r²SCAN+rVV10": [6.1, 7.3, 8.2], "optB88-vdW": [7.0, 8.1, 8.8], "RPBE": [6.8, 7.9, 8.7], "range": [0.9, 0.8, 0.6], "range_without_RPBE": [0.9, 0.8, 0.6]}}, "backward": {"rev-vdW-DF2_zero_point_change_to_the_top_eV": 0.0, "rev-vdW-DF2_prefactor_over_the_top_at_300_°C_per_s": "3.8e+12", "log10_rate_constant_per_s": {"rev-vdW-DF2": [3.1, 4.8, 5.9], "r²SCAN+rVV10": [2.0, 3.9, 5.2], "optB88-vdW": [3.8, 5.4, 6.4], "RPBE": [3.2, 4.9, 6.0], "range": [1.8, 1.5, 1.2], "range_without_RPBE": [1.8, 1.5, 1.2]}}}, "in_rev-vdW-DF2": {"apart": {"CF3CO*": "O to 2 Ir; C to 2 Ir", "CCF3*": "C to 4 Ir", "O*": "O to 2 Ir"}, "along_the_path": {"before": {"eV_against_the_top_on_the_structures_mesh": -0.63, "parting_O1–C2_Å": 1.41, "bonded": "O to 2 Ir; C to 2 Ir"}, "top": {"eV_against_the_top_on_the_structures_mesh": 0.0, "parting_O1–C2_Å": 2.03, "bonded": "O to 2 Ir; C to 2 Ir"}, "after": {"eV_against_the_top_on_the_structures_mesh": -0.33, "parting_O1–C2_Å": 3.07, "bonded": "O to 2 Ir; C to 2 Ir"}}, "at_the_top": {"bonds_to_the_slab_Å": {"O1–Ir(s)": [1.98, 1.98], "C2–Ir(s)": [1.96, 1.96]}, "own_bonds_Å": {"C2–C3": 1.51, "C3–F4": 1.36, "C3–F5": 1.35, "C3–F6": 1.35}, "bader_charge_e": -0.97, "bader_charges_e": {"O1": -0.73, "C2": -0.17, "C3": 1.79, "F4": -0.62, "F5": -0.62, "F6": -0.62}, "work_function_eV": {"clean": 5.81, "with_it": 6.14}, "d_band_centre_of_the_bonded_atoms_when_clean_eV": -2.02, "largest_move_of_a_slab_atom_Å": 0.13, "wavenumbers_cm-1": "363i 55 56 63 183 234 262 385 422 491 503 558 659 677 926 1055 1099 1196", "structure_Å": "O1 0.00 0.00 1.42; C2 0.00 -2.03 1.43; C3 0.00 -2.11 2.94; F4 0.00 -3.42 3.30; F5 1.09 -1.54 3.49; F6 -1.09 -1.54 3.49; Ir(s) -1.45 0.30 0.09; Ir(s) 1.45 0.30 0.09; Ir(s) -1.38 -2.45 0.10; Ir(s) 1.38 -2.45 0.10"}}, "run_times": ["a search for a fragment's poses with the learned potential PET-MAD (86 atoms): 446 s on 16 vCPUs (AMD EPYC).", "a search for a step's saddles with the learned potential PET-MAD (86 atoms): 907 s on 16 vCPUs (Intel Xeon).", "rev-vdW-DF2 search for a saddle and its ends in our DFT code, with the learned potential PET-MAD choosing the steps (86 atoms): 599 s on 16 vCPUs (AMD EPYC).", "rev-vdW-DF2 relaxation of a slab in our DFT code (80 atoms): 58 s on 16 vCPUs (Intel Xeon).", "rev-vdW-DF2 single point on a slab in our DFT code, with a search for lower electronic states, 3 runs (80 to 86 atoms): 29 to 641 s each on 16 vCPUs (AMD EPYC, Intel Xeon).", "r²SCAN+rVV10 single point on a slab in our DFT code, with a search for lower electronic states, 2 runs (80 to 86 atoms): 193 to 234 s each on 16 vCPUs (AMD EPYC).", "optB88-vdW single point on a slab in our DFT code, with a search for lower electronic states, 2 runs (80 to 86 atoms): 49 to 257 s each on 16 vCPUs (AMD EPYC, Intel Xeon).", "RPBE single point on a slab in our DFT code, with a search for lower electronic states, 2 runs (80 to 86 atoms): 56 to 146 s each on 16 vCPUs (AMD EPYC, Intel Xeon).", "searches for saddles and their ends with a learned potential, and not DFT (86 atoms): 24 s on one shared H100.", "rev-vdW-DF2 force constants of an adsorbate by finite differences in our DFT code (86 atoms): 1,019 s on 16 vCPUs (AMD EPYC)."]}